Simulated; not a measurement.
{"formula": "Hf4FeCuP2", "space_group": "Pm", "property": "relaxed structure and formation energy", "method": {"name": "r²SCAN", "program": "dft", "known_error": "On magnetic metals in our tests, it missed measured formation enthalpies by 0.08 eV per atom and volumes by 2% on average. Its competing phases and elements may have used any of our builds. Put on one zero, their energies agreed within 0.13 meV per atom in nine of ten, but about one magnetic run in fifty ended in another state."}, "notes": ["A learned potential took the relaxation's first steps, and DFT finished it. No distortion of lower symmetry was looked for, except any that an order of spins or orbitals brings, so the crystal may be unstable against one.", "The values with spin–orbit coupling rest on a further run, with no atom moved and the spins started along c. All the others leave it out.", "The hull is built from a list of measured and predicted phases of these elements, in the same method. Most of those were relaxed by a learned potential and then loosely by DFT, which in a few left the potential's cell as it was.", "In our tests the cohesive energies of 22 transition metals missed by 0.4 eV per atom on average, and a compound carries its elements' errors in proportion.", "The states at the Fermi level are averaged over about 0.1 eV.", "A label such as Hf1 counts that element's sites, in the structure's order.", "Our list of phases has no other structure of this formula, so none was compared.", "r²SCAN puts the magnetic metals Cr, Fe and Co too low in energy beside many of their compounds, so one that has been made can seem unstable, most of all where that element is among its competing phases. In our tests, the formation energies of CoSb, Co₂P, Zr₂Co, HfCo₂, FeGe, FeSi and Cr₃Si lay about 0.1 to 0.2 eV per atom above measured ones, but those of Pt's alloys with Cr or Fe (CrPt₃, FePt, FePt₃ and Fe₃Pt) lay about as far below.", "r²SCAN can give a metal moments that are too large, or that the real one lacks, and can choose the wrong order."], "caution": "Some of these results are doubtful; see the notes after them.", "values": {"formation_energy_eV_per_atom": -0.818, "energy_above_hull_meV_per_atom": 52, "cohesive_energy_eV_per_atom": 5.92, "band_gap_eV": 0.0, "states_at_fermi_level_per_eV_per_atom": 0.49, "unenhanced_sommerfeld_coefficient_mJ_per_K2_per_mol_of_atoms": 1.16, "density_g_per_cm3": 11.32, "volume_Å3_per_atom": 16.41, "magnetic_order": "antiferromagnetic", "kind_of_order_is_decided_in_this_method": true, "net_moment_μB_per_formula_unit": 0.0, "formation_energy_with_spin_orbit_eV_per_atom": -0.82, "band_gap_with_spin_orbit_eV": 0.0, "states_at_fermi_level_with_spin_orbit_per_eV_per_atom": 0.49, "dimensions_of_bonding": 3, "is_polar": true, "nearest_neighbours_Å": {"Cu–P": 2.31, "Fe–P": 2.35, "Hf–Fe": 2.62, "Hf–P": 2.65}, "neighbours": {"Hf1": "4 P (2 at 2.65, 1 at 2.72 and 1 at 2.85 Å), 2 Cu at 2.71 Å, 1 Fe at 2.90 Å and 8 Hf at 3.31 to 3.58 Å", "Hf2": "2 Fe at 2.62 and 2.87 Å, 3 P (2 at 2.68 and 1 at 2.94 Å), 2 Cu at 2.73 Å and 8 Hf at 3.24 to 3.58 Å", "Hf3": "2 Fe at 2.63 Å, 3 P (2 at 2.72 and 1 at 2.84 Å), 2 Cu at 2.74 and 2.85 Å and 8 Hf at 3.31 to 3.58 Å", "Hf4": "2 Fe at 2.67 Å, 4 P (2 at 2.69, 1 at 2.71 and 1 at 2.82 Å), 1 Cu at 2.88 Å and 8 Hf at 3.24 to 3.58 Å", "Fe": "2 P at 2.35 Å (99° apart) and 7 Hf at 2.62 to 2.90 Å", "Cu": "2 P at 2.31 Å (101° apart) and 7 Hf at 2.71 to 2.88 Å", "P1": "2 Cu at 2.31 Å (101° apart) and 7 Hf at 2.69 to 2.94 Å", "P2": "2 Fe at 2.35 Å (99° apart) and 7 Hf at 2.65 to 2.84 Å"}, "shortest_distances_of_other_pairs_Å": {"Fe–Fe": 3.58, "Cu–Cu": 3.58}, "lowest_mixture_of_other_formulas": [{"formula": "Hf3P2", "space_group": "Pnma", "share_of_atoms": 0.491, "formation_energy_eV_per_atom": -1.26, "structure_is_from": "the Materials Project"}, {"formula": "HfFe2", "space_group": "Fd-3m", "share_of_atoms": 0.188, "formation_energy_eV_per_atom": -0.256, "structure_is_from": "the Materials Project"}, {"formula": "Hf2Cu7", "space_group": "C2/m", "share_of_atoms": 0.161, "formation_energy_eV_per_atom": -0.168, "structure_is_by_analogy": true}, {"formula": "Hf2P", "space_group": "Pnnm", "share_of_atoms": 0.161, "formation_energy_eV_per_atom": -1.096, "structure_is_from": "the Materials Project"}], "energy_above_that_mixture_meV_per_atom": 52}, "structure": {"cell": {"a": 5.204, "b": 3.575, "c": 7.479, "beta": 109.34}, "sites": [["Hf", "1a", 0, 0, 0], ["Hf", "1a", 0.4972, 0, 0.4871], ["Hf", "1b", 0.0637, 0.5, 0.6357], ["Hf", "1b", 0.5668, 0.5, 0.145], ["Fe", "1a", 0.9126, 0, 0.3634], ["Cu", "1b", 0.6434, 0.5, 0.7803], ["P", "1a", 0.4204, 0, 0.8597], ["P", "1b", 0.1414, 0.5, 0.2777]], "relaxed_in": "r²SCAN", "before_relaxation": {"source": "a calculated one from the Open Quantum Materials Database", "space_group": "Pm", "cell": {"a": 5.197, "b": 3.603, "c": 7.445, "beta": 109.5}, "sites": [["Hf", "1a", 0, 0, 0], ["Hf", "1a", 0.4994, 0, 0.4832], ["Hf", "1b", 0.0578, 0.5, 0.6253], ["Hf", "1b", 0.5748, 0.5, 0.1497], ["Fe", "1a", 0.9209, 0, 0.3634], ["Cu", "1b", 0.6425, 0.5, 0.7784], ["P", "1a", 0.419, 0, 0.8591], ["P", "1b", 0.1439, 0.5, 0.2763]]}}, "notes_on_the_results": {"notes": ["Through their 4 P, Hf1 and Hf4 each share edges with 5 Hf, and corners with 14 Hf (Hf–P–Hf 74 to 152°). Through their 3 P, Hf2 and Hf3 each share edges with 3 Hf, and corners with 12 Hf (Hf–P–Hf 74 to 152°). That count leaves out Fe and Cu.", "The formation energy is relative to hcp Hf, ferromagnetic bcc Fe, fcc Cu and black P (measured enthalpies usually start from red P or else from white P, which lies higher).", "In its magnetic order, a distortion shifts atoms by up to 0.05 Å, which is averaged out in the structure that is given."]}, "run_times": {"relaxation_and_ground_state": ["The learned potential PET-OMat, first guess at the structure, which DFT may not use (8 atoms): 11 s on 4 vCPUs (AMD EPYC).", "r²SCAN single point, 8 runs (8 atoms): from 12 s (240 k-points, light settings) to 66 s (270 k-points, spin-polarised, light settings) on 4 vCPUs, summing to 4.5 min.", "r²SCAN single point, 24 runs (spin-polarised): from 11 s (8 atoms, 288 k-points, light settings) to 4.0 min (32 atoms, 90 k-points, light settings) on 16 vCPUs, summing to 27 min.", "r²SCAN relaxation, 6 runs: from 49 s (8 atoms, 288 k-points, 7 steps) to 5.0 min (32 atoms, 80 k-points, spin-polarised, 5 steps) on 16 vCPUs, summing to 11 min.", "r²SCAN single point with band energies (32 atoms, 180 k-points, bands at 159 k-points, spin-polarised): 14 min on 16 vCPUs (Intel Xeon).", "r²SCAN single point with density of states (32 atoms, 45 k-points, 360-point k-mesh for the density of states, spin-polarised): 5.2 min on 16 vCPUs (Intel Xeon).", "r²SCAN+SOC single point with density of states (32 atoms, 45 k-points, 360-point k-mesh for the density of states): 20 min on 16 vCPUs (Intel Xeon).", "Together these used 21 vCPU-hours."]}}